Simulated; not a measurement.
{"formula": "Mn4Fe3Ga2", "space_group": "P-1", "property": "relaxed structure and formation energy", "method": {"name": "r²SCAN", "program": "dft", "known_error": "On magnetic metals in our tests, it missed measured formation enthalpies by 0.08 eV per atom and volumes by 2% on average. Its competing phases and elements may have used any of our builds. Put on one zero, their energies agreed within 0.13 meV per atom in nine of ten, but about one magnetic run in fifty ended in another state."}, "notes": ["A learned potential took the relaxation's first steps, and DFT finished it. No distortion of lower symmetry was looked for, except any that an order of spins or orbitals brings, so the crystal may be unstable against one.", "The hull is built from a list of measured and predicted phases of these elements, in the same method. Most of those were relaxed by a learned potential and then loosely by DFT, which in a few left the potential's cell as it was.", "In our tests the cohesive energies of 22 transition metals missed by 0.4 eV per atom on average, and a compound carries its elements' errors in proportion.", "The states at the Fermi level are averaged over about 0.1 eV.", "A label such as Mn1 counts that element's sites, in the structure's order.", "The formation energy is relative to antiferromagnetic δ-Mn (lower in r²SCAN than its usual form), ferromagnetic bcc Fe and α-Ga.", "Our list of phases has no other structure of this formula, so none was compared.", "r²SCAN puts the magnetic metals Cr, Fe and Co too low in energy beside many of their compounds, so one that has been made can seem unstable, most of all where that element is among its competing phases. In our tests, the formation energies of CoSb, Co₂P, Zr₂Co, HfCo₂, FeGe, FeSi and Cr₃Si lay about 0.1 to 0.2 eV per atom above measured ones, but those of Pt's alloys with Cr or Fe (CrPt₃, FePt, FePt₃ and Fe₃Pt) lay about as far below.", "r²SCAN can give a metal moments that are too large, or that the real one lacks, and can choose the wrong order.", "r²SCAN's large moments on Mn made several metals' volumes over 5% too large in our tests."], "structure": {"cell": {"a": 5.309, "b": 6.879, "c": 7.163, "alpha": 84.02, "beta": 76.13, "gamma": 71.33}, "sites": [["Mn", "2i", 0.0271, 0.1712, 0.0543], ["Mn", "2i", 0.187, 0.1758, 0.401], ["Mn", "2i", 0.3623, 0.1674, 0.7152], ["Mn", "2i", 0.4063, 0.5028, 0.8432], ["Fe", "2i", 0.1609, 0.8379, 0.2679], ["Fe", "2i", 0.268, 0.5113, 0.4938], ["Fe", "2i", 0.4784, 0.8448, 0.9478], ["Ga", "2i", 0.0797, 0.5106, 0.1907], ["Ga", "2i", 0.3015, 0.8364, 0.6144]], "relaxed_in": "r²SCAN", "before_relaxation": {"source": "a calculated one from the Alexandria database", "space_group": "P-1", "cell": {"a": 5.038, "b": 6.308, "c": 7.443, "alpha": 78.36, "beta": 70.38, "gamma": 79.96}, "sites": [["Mn", "2i", 0.0426, 0.1592, 0.0519], ["Mn", "2i", 0.1964, 0.1645, 0.3867], ["Mn", "2i", 0.3459, 0.1666, 0.7341], ["Mn", "2i", 0.4005, 0.4918, 0.8394], ["Fe", "2i", 0.1493, 0.8424, 0.2831], ["Fe", "2i", 0.2605, 0.4917, 0.4911], ["Fe", "2i", 0.4596, 0.8302, 0.947], ["Ga", "2i", 0.0951, 0.5097, 0.1783], ["Ga", "2i", 0.3085, 0.8275, 0.6078]]}}, "values": {"formation_energy_eV_per_atom": -0.059, "energy_above_hull_meV_per_atom": 83, "cohesive_energy_eV_per_atom": 3.68, "band_gap_eV": 0.0, "states_at_fermi_level_per_eV_per_atom": 0.51, "unenhanced_sommerfeld_coefficient_mJ_per_K2_per_mol_of_atoms": 1.2, "density_g_per_cm3": 7.27, "volume_Å3_per_atom": 13.36, "magnetic_order": "antiferromagnetic", "kind_of_order_is_decided_in_this_method": true, "net_moment_μB_per_formula_unit": 0.0, "dimensions_of_bonding": 3, "is_polar": false, "nearest_neighbours_Å": {"Fe–Fe": 2.43, "Fe–Ga": 2.55, "Mn–Fe": 2.55, "Mn–Ga": 2.59}, "neighbours": {"Mn1 and Mn3": "5 Fe at 2.55 to 2.76 Å, 3 Ga at 2.59 to 2.74 Å and 4 Mn at 2.62 to 2.82 Å [cuboctahedron]", "Mn2": "4 Ga at 2.60 to 2.67 Å, 3 Mn (1 at 2.62, 1 at 2.80 and 1 at 2.82 Å) and 5 Fe (2 at 2.65, 1 at 2.66 and 2 at 2.68 Å) [cuboctahedron]", "Mn4": "5 Fe at 2.60 to 2.76 Å, 4 Ga at 2.65 to 2.68 Å and 3 Mn (2 at 2.66 and 1 at 2.67 Å) [cuboctahedron]", "Fe1": "2 Fe at 2.50 and 2.62 Å, 7 Mn at 2.55 to 2.76 Å and 3 Ga (1 at 2.56 and 2 at 2.76 Å) [cuboctahedron]", "Fe2": "3 Fe (1 at 2.44, 1 at 2.62 and 1 at 2.88 Å), 4 Ga at 2.55 to 2.75 Å and 5 Mn at 2.60 to 2.76 Å [cuboctahedron]", "Fe3": "2 Fe at 2.43 and 2.50 Å, 8 Mn at 2.59 to 2.73 Å and 2 Ga at 2.78 and 2.86 Å [cuboctahedron]", "Ga1": "4 Fe at 2.56 to 2.86 Å, 7 Mn at 2.60 to 2.74 Å and 1 Ga at 3.08 Å [cuboctahedron]", "Ga2": "5 Fe at 2.55 to 2.78 Å and 7 Mn at 2.59 to 2.67 Å [cuboctahedron]"}, "lowest_mixture_of_other_formulas": [{"formula": "Mn3Ga", "space_group": "I4/mmm", "share_of_atoms": 0.593, "formation_energy_eV_per_atom": -0.172, "structure_is_from": "the Materials Project"}, {"formula": "Fe5Ga", "space_group": "C2/m", "share_of_atoms": 0.333, "formation_energy_eV_per_atom": -0.09, "structure_is_by_analogy": true}, {"formula": "Fe3Ga", "space_group": "Pm-3m", "share_of_atoms": 0.074, "formation_energy_eV_per_atom": -0.126, "structure_is_from": "the Materials Project"}], "energy_above_that_mixture_meV_per_atom": 83}, "run_times": {"relaxation_and_ground_state": ["The learned potential PET-OMat, first guess at the structure, which DFT may not use (18 atoms): 14 s on 4 vCPUs (AMD EPYC).", "r²SCAN single point, 43 runs (spin-polarised): from 33 s (18 atoms, 45 k-points) to 9.6 min (18 atoms, 240 k-points, light settings) on 4 vCPUs, summing to 99 min.", "r²SCAN single point, 21 runs (spin-polarised): from 26 s (36 atoms, 96 k-points, light settings) to 2.8 min (36 atoms, 200 k-points) on 16 vCPUs, summing to 20 min.", "r²SCAN single point, 14 runs (spin-polarised): from 4 s (36 atoms, 96 k-points, light settings) to 7 s (18 atoms, 420 k-points) on one H100 GPU, summing to 61 s.", "r²SCAN relaxation, 5 runs (spin-polarised): from 5 s (36 atoms, 100 k-points, 2 steps) to 11 s (36 atoms, 100 k-points, 9 steps) on one H100 GPU, summing to 40 s.", "r²SCAN relaxation, 8 runs (spin-polarised): from 69 s (36 atoms, 84 k-points, 2 steps) to 15 min (18 atoms, 175 k-points, 20 steps) on 16 vCPUs, summing to 31 min.", "r²SCAN single point with band energies, 2 runs (36 atoms, 216 k-points, spin-polarised): 3.0 min (bands at 141 k-points) and 3.1 min (bands at 142 k-points) on 16 vCPUs (AMD EPYC).", "Together these used 22 vCPU-hours and 1.7 min of an H100."]}}